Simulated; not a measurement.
{"formula": "Ba2V2O7", "space_group": "P-1", "property": "Seebeck coefficient against doping and temperature", "of": {"carriers": "holes"}, "method": {"name": "Boltzmann equation at a constant relaxation time, on HSE06's bands with spin–orbit coupling, as our own script fitted them to its levels and r²SCAN's", "program": "The DFT code and BoltzTraP2 26.3.1", "known_error": "In our only tests with gaps over 1 eV in r²SCAN, on three oxides and TiCoSb, whose gaps reach 2.2 eV, it fell short of all 14 measured coefficients, typically by a third. Our checks add no k-points between the lines that a note describes, so a value can occasionally be off by several times what they show, above all where many bands cross near an edge, as in a supercell."}, "notes": ["Each mass is that of one parabolic band with as many holes and the same conductivity or Seebeck coefficient.", "The values without an axis are for grains of all orientations side by side. In so low a symmetry the axes are the conductivity's principal ones, which are found anew at each doping and temperature.", "While one sign of carrier conducts, the coefficient depends on how the relaxation time changes with energy, and not on its length. The second set of values has scattering in proportion to the density of states, which in doped crystals missed measurements by more, nearly always falling short, and sometimes had the wrong sign.", "Doping only moves the Fermi level in the static crystal's bands, which is crude at 10²¹ per cm³. Phonon drag and polarons are left out, and whether the crystal can be so doped or so heated isn't calculated.", "The remaining notes are on the crystal's structure and ground state.", "In our tests on thirteen oxides of pentavalent V, the gap in r²SCAN was from 13% narrower than the measured one to 30% wider, and more often wider."], "caution": "Some of these results are doubtful; see the notes after them.", "values": {"net_doping_per_cm3": [1e+18, 1e+19, 1e+20, 1e+21], "seebeck_coefficient_microvolt_per_K": {"300 K": [729, 530, 332, 133], "600 K": [782, 584, 386, 186], "900 K": [817, 618, 420, 221]}, "seebeck_coefficient_with_scattering_by_density_of_states_microvolt_per_K": {"300 K": [716, 518, 319, 117], "600 K": [773, 575, 376, 178], "900 K": [813, 614, 416, 219]}, "seebeck_coefficient_by_axis_microvolt_per_K": {"best conducting": {"300 K": [710, 512, 312, 111], "600 K": [768, 569, 371, 172], "900 K": [807, 609, 411, 213]}, "second": {"300 K": [758, 560, 361, 157], "600 K": [797, 598, 400, 199], "900 K": [824, 625, 427, 227]}, "third": {"300 K": [null, null, null, null], "600 K": [null, null, null, null], "900 K": [null, null, null, null]}}, "conductivity_over_relaxation_time_1e18_per_ohm_m_s": {"300 K": [0.0014, 0.014, 0.14, 1.1], "600 K": [0.00076, 0.0076, 0.075, 0.66], "900 K": [0.00051, 0.0051, 0.051, 0.46]}, "conductivity_over_relaxation_time_by_axis_1e18_per_ohm_m_s": {"best conducting": {"300 K": [0.0025, 0.025, 0.25, 1.8], "600 K": [0.0012, 0.012, 0.12, 0.99], "900 K": [0.00076, 0.0076, 0.075, 0.67]}, "second": {"300 K": [0.0011, 0.011, 0.11, 1.0], "600 K": [0.00072, 0.0072, 0.071, 0.65], "900 K": [0.00051, 0.0051, 0.051, 0.47]}, "third": {"300 K": [null, null, null, null], "600 K": [null, null, null, null], "900 K": [null, null, null, null]}}, "fermi_level_below_the_valence_band_top_eV": {"300 K": [-0.18, -0.12, -0.06, 0.01], "600 K": [-0.41, -0.29, -0.17, -0.04], "900 K": [-0.65, -0.47, -0.29, -0.1]}, "conductivity_mass_in_electron_masses": {"300 K": [20, 20, 20, 25], "600 K": [37, 37, 38, 43], "900 K": [55, 55, 55, 61]}, "seebeck_mass_in_electron_masses": {"300 K": [6.2, 6.2, 6.1, 5.2], "600 K": [4.7, 4.7, 4.6, 4.3], "900 K": [4.1, 4.1, 4.0, 3.8]}, "highest_power_factor_over_relaxation_time_1e10_W_per_m_K2_s": {"300 K": 2.3, "600 K": 2.3, "900 K": 2.3}, "doping_at_that_power_factor_per_cm3": {"300 K": 5e+20, "600 K": 9e+20, "900 K": 1e+21}, "seebeck_coefficient_at_that_power_factor_microvolt_per_K": {"300 K": 196, "600 K": 200, "900 K": 221}, "gap_of_these_bands_eV": 5.15}, "structure": {"cell": {"a": 7.336, "b": 7.344, "c": 13.572, "alpha": 80.76, "beta": 87.63, "gamma": 89.63}, "sites": [["Ba", "2i", 0.0862, 0.3308, 0.1575], ["Ba", "2i", 0.2289, 0.741, 0.3449], ["Ba", "2i", 0.3304, 0.2844, 0.8581], ["Ba", "2i", 0.3605, 0.8702, 0.6417], ["V", "2i", 0.1575, 0.8092, 0.0841], ["V", "2i", 0.1719, 0.1961, 0.4134], ["V", "2i", 0.2301, 0.401, 0.6035], ["V", "2i", 0.4331, 0.8027, 0.8943], ["O", "2i", 0.0049, 0.3233, 0.9541], ["O", "2i", 0.0076, 0.1195, 0.3478], ["O", "2i", 0.0563, 0.9516, 0.1535], ["O", "2i", 0.091, 0.2854, 0.5248], ["O", "2i", 0.0937, 0.4421, 0.7008], ["O", "2i", 0.2911, 0.6627, 0.1585], ["O", "2i", 0.2951, 0.3525, 0.3357], ["O", "2i", 0.2977, 0.9229, 0.9782], ["O", "2i", 0.2992, 0.6676, 0.8362], ["O", "2i", 0.3145, 0.0166, 0.4474], ["O", "2i", 0.3133, 0.5977, 0.5392], ["O", "2i", 0.3974, 0.2601, 0.6536], ["O", "2i", 0.3973, 0.3172, 0.0476], ["O", "2i", 0.4801, 0.033, 0.1957]], "relaxed_in": "r²SCAN", "starting_structure": "a calculated one from the Materials Project"}, "ground_state": {"method": "r²SCAN", "program": "dft", "energy_above_hull_meV_per_atom": 0, "magnetic_order": "none"}, "notes_on_the_results": {"notes": ["The holes are so heavy that they may hop rather than move in bands, which the calculation assumes.", "The bands are r²SCAN's, corrected by a fit to HSE06's own levels at 34 k-points. Near the edges the fit misses a point that is left out of it by about 2 meV, on average.", "The bands have a gap of 5.15 eV, against a gap of 3.92 eV in r²SCAN with spin–orbit coupling.", "The sums count the calculated bands' states within 1.2 eV of the band edges, with BoltzTraP2's limit on the Fermi function's argument (fd._FD_XMAX) set to 60. For the second set, our script finds the mean squared velocity at each energy in bins of 0.005 meV, on up to eight randomly shifted k-meshes.", "BoltzTraP2 interpolated the bands from 242 k-points that symmetry leaves distinct, and misses further points near the edges by about 2 meV. The crystal's lattice planes lie up to 13.4 Å apart, so each k-point near a band edge was put on a line of 16 across the zone, at right angles to those planes. As a check, the sums were repeated with lines of half as many, and with a Fourier series that is smoother from one line to the next, each time with other random shifts. That changes the given tables of Seebeck coefficients and conductivities by 5% or less, with a coefficient's size taken as at least 86 μV/K and at most 500. Any that it changes by over 5%, or doesn't give, is null, as is an axis's coefficient wherever its conductivity is. So is any mass or power factor that rests on one, or itself changes by over 10%, or whose best doping isn't settled.", "The highest power factor is sought among the dopings of 10¹⁷ to 10²¹ per cm³ that give the coefficient the carriers' own sign, and leave the Fermi level within 0.5 eV of the gap. At 900 K it is still rising at one of those limits.", "The remaining notes are on the crystal's structure and ground state.", "Learned potentials relaxed some other structures of this formula and put them higher, and DFT didn't calculate them, so one may still be lower."]}, "run_times": {"this_property": ["r²SCAN+SOC single point with band energies, 3 runs (44 atoms, 18 k-points): from 40 s (bands at 5 k-points) to 2.1 min (bands at 40 k-points) on 16 vCPUs (AMD EPYC), summing to 4.4 min.", "Gaussian-process model of a hybrid's correction to the bands, 3 runs: 1 to 2 s each on 4 vCPUs (Intel Xeon), summing to 4 s.", "HSE06+SOC single point with band energies, 5 runs (44 atoms, 9 k-points, light settings): from 10 min to 21 min (both of those: bands at 6 k-points) on 8 vCPUs, summing to 68 min.", "r²SCAN+SOC single point with band energies, 6 runs (44 atoms, 18 k-points): from 2.9 min to 16 min (both of those: bands at 36 k-points) on 16 vCPUs (Intel Xeon), summing to 39 min.", "BoltzTraP2, band interpolation and Boltzmann transport, 3 runs (44 atoms, 45 bands): from 55 s (122 irreducible k-points) to 84 s (242 irreducible k-points) on 4 vCPUs (AMD EPYC), summing to 3.5 min.", "Together these used 21 vCPU-hours."]}}